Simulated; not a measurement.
{"formula": "Tl3Mg2SnCl9", "space_group": "P-3m1", "property": "orbital make-up of the electronic states", "method": {"name": "r²SCAN+rVV10, with Löwdin's projections of the states", "program": "our DFT code", "known_error": "In our tests on 61 crystals, our DFT code and VASP agreed within 0.05 eV on a centre and 1 point on a share nine times in ten, but another choice of orbitals often changes a share by 10 to 60% of itself, and typically moves a centre by 0.1 eV, or by 0.3 for an early metal's d and 0.7 for a metal's p."}, "notes": ["Our DFT code projects the states on free atoms' orbitals, made orthogonal by Löwdin's method, and our own script averages over energy, so counts and shares are approximate.", "A shell's centre is the mean energy of the middle 80% of its filled states, over all its element's atoms, and its marks are the means around their 10% and 90% points. Its count includes its share of the bonds, so a formally empty shell has one too.", "Energies are from the valence-band top, and states are counted down to −17 eV. A shell may have gaps between its marks, so its centre is a mean and needn't be a level. Weight in a distant band can pull a mark far out, and the centre too.", "The shares of the highest filled and the lowest empty state are means over any states that are degenerate with them. Those within 0.3 eV can differ, since a flatter band nearby can outweigh that state.", "The rest of the states lies in shells that aren't named, such as most elements' outer s, or in no orbital, as between the atoms. Most metals' empty p shells aren't projected on, so their neighbours' counts and shares take in part of that weight.", "These states are calculated without spin–orbit coupling, which would split Sn 5p and Tl 6p.", "The remaining notes are on the crystal's structure and ground state.", "Without spin–orbit coupling, the gap in r²SCAN+rVV10 of a halide of Tl or Pb is typically about 10% too narrow.", "With spin–orbit coupling a gap in r²SCAN+rVV10 is usually too narrow, so it needn't be nearer the real one than the gap without."], "values": {"filled_shells": {"Tl 6s": {"electrons_per_atom": 2.0, "centre_eV": -4.03, "lower_mark_eV": -5.1, "upper_mark_eV": -1.8}, "Tl 6p": {"electrons_per_atom": 0.6, "centre_eV": null, "lower_mark_eV": null, "upper_mark_eV": -2.1}, "Sn 5s": {"electrons_per_atom": 1.9, "centre_eV": -4.17, "lower_mark_eV": -8.1, "upper_mark_eV": -0.1}, "Sn 5p": {"electrons_per_atom": 1.3, "centre_eV": null, "lower_mark_eV": null, "upper_mark_eV": -2.8}, "Cl 3p": {"electrons_per_atom": 5.6, "centre_eV": -2.63, "lower_mark_eV": -4.5, "upper_mark_eV": -1.6}}, "shares_within_0.3_eV_of_the_valence_band_top_percent": {"Cl 3p": 58, "Sn 5s": 37, "the rest": 5}, "shares_within_0.3_eV_of_the_conduction_band_bottom_percent": {"Tl 6p": 80, "Sn 5p": 5, "Cl 3p": 4, "the rest": 10}, "shares_of_the_highest_filled_state_percent": {"Cl 3p": 58, "Sn 5s": 38, "the rest": 4}, "shares_of_the_lowest_empty_state_percent": {"Tl 6p": 89, "Cl 3p": 1, "the rest": 9}}, "structure": {"cell": {"a": 7.138, "c": 9.164}, "sites": [["Tl", "1a", 0, 0, 0], ["Tl", "2d", "1/3", "2/3", 0.2919], ["Mg", "2d", "1/3", "2/3", 0.8432], ["Sn", "1b", 0, 0, 0.5], ["Cl", "3e", 0.5, 0, 0], ["Cl", "6i", 0.171, 0.829, 0.6923]], "relaxed_in": "r²SCAN+rVV10", "starting_structure": "a calculated one from the Alexandria database"}, "ground_state": {"method": "r²SCAN+rVV10", "program": "our DFT code", "energy_above_hull_meV_per_atom": 54, "magnetic_order": "none"}, "notes_on_the_results": {"notes": ["Part of Tl 6p lies far down, among the s bands, which pull its lower mark down to −15.1 eV, and can pull its centre too, which comes out at −5.30 eV, so neither is given as a value.", "Part of Sn 5p lies far down, among the s bands, which pull its lower mark down to −14.8 eV, and can pull its centre too, which comes out at −6.03 eV, so neither is given as a value."]}, "run_times": {"this_property": ["Our DFT code, r²SCAN+rVV10 single point with density of states (15 atoms, 48 k-points, 486-point k-mesh for the density of states): 25 s on 16 vCPUs (Intel Xeon)."]}}